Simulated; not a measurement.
{"film": "Ru", "face": "Ru(10-15)", "precursor": "Ru(dmpd)2", "co_reactants": ["HCOOH"], "abbreviations": {"dmpd": "2,4-dimethylpentadienyl, C7H11", "Hdmpd": "2,4-dimethyl-1,3-pentadiene, C7H12"}, "about": "A calculated cycle of thermal atomic layer deposition (ALD), in growth on one face of the film itself, so it says nothing of nucleation on another material. Its values are calculated, and use a measurement only where they say so. The precursor and the process may never have been tried, and volatility wasn't calculated. * marks an adsorbed species, (g) a gas and (s) a solid. Formulas show which atoms are joined, and no multiple bonds.", "caveat": "In rev-vdW-DF2's tests of this slab with Cl, CO and an adatom, a finer k-mesh than the energies' moved an energy of adsorption by up to 0.01 eV (0.6%), a wider cell (where the site was the same) by 0.01 eV (0.6%), and more held layers by 0.13 eV (7.0%), where the percentages are of those energies' mean size.", "series": ["Thermal ALD on Ru(10-15) with HCOOH, in which the metal's precursor changes", "Thermal ALD on Ru(10-15) from Ru(dmpd)2, in which the co-reactant changes", "Thermal ALD from Ru(dmpd)2 and HCOOH, in which the film or its face changes"], "conditions": "Ru(dmpd)2 at 10 Pa for 2 s, then HCOOH at 100 Pa for 10 s, each followed by 5 s in vacuum.", "method": {"slab": "The slab was cut from the crystal at rev-vdW-DF2's lattice (a = 2.711, c = 4.276 Å), and is 7.2 Å thick, with its lowest 50% of atoms held. It has narrow (0001) terraces, between steps of both close-packed sorts.", "dft": "Plane-wave PAW DFT in our DFT code. Each adsorbed fragment and each step was calculated alone on a slab about 11 to 14 Å wide. Learned potentials proposed poses and paths, and rev-vdW-DF2 gave the structures and the adsorbates' harmonic vibrations. r²SCAN+rVV10, optB88-vdW and RPBE are single points on those. optB88-vdW is close kin to rev-vdW-DF2, so their agreement shows little. RPBE has no dispersion, and can leave a molecule unbound on those structures, which acts as a false barrier to its landing, so its kinetics means little for bulky precursors.", "network": "The steps were listed by rule: the loss of each ligand, the scissions of small fragments, chosen transfers of H and of ligands, and the ways to volatile products. A step outside that list may be faster. A metal complex or silane that any of our cycles doses is taken only in the pose in which it lands, even where a step makes it on the face. Some have a form that is lower by 0.2 to about 2 eV, so such a step can be far too slow. A larger ligand breaks down only by the one or two routes that a rough search with the learned potential PET-MAD found easiest, and takes H in one order. That choice matters: for one Ru precursor, adding other cycles' carbon fragments cut the growth 7 to 600 times, and the precursor's own deposition thousands of times.", "rates": "Harmonic transition-state theory, on the adsorbates' own modes less a saddle's lowest, with those under 50 cm⁻¹ raised to that, and ideal gases with their full entropy. There's no tunnelling, and equivalent paths count once. Diffusion and a molecule's landing in its adsorbed state are assumed to have no barrier. An atom joins or leaves a solid, with no barrier, as a bare adatom. On a flat face a lone one usually lies well above the solid, so the last ligand may leave more easily at a real step or island. A metal atom can also do so with one of the face's O, as at a kink, and in a further run with one halogen. Either can give etching, which may or may not be real. Where DFT's layers of a compound film's own elements, or of Al or Zn, gather into islands, atoms also pass straight between those and the solids, which can speed etching as well as growth, though a step's values are a lone adatom's. Other atoms first have to leave theirs.", "simulation": "Our own mean-field rate equations, with 15 sites a nm² and nothing fitted to measurements, ran from the clean face for up to 100 cycles. Residues can go on building up for thousands, so even a growth that isn't marked as still changing may later fall, or stop. By-products never return, one with a metal, Si or B but no C or H leaves no faster than its vapour pressure in that functional allows (where it isn't also a reactant, and the calculated solids and 100 Pa of O2 can make it up; RPBE's is often many powers of ten above the others', and can give false etching), and the face keeps its structure. In a cycle, residues stay on top and block the face, and a solid that their chemical potentials favour is only noted. The precursor was also run by itself, on the steps that all its cycles on this face share, and once more with its metal's carbides, nitrides, oxides and phosphides free to grow and one atomic layer of the film within reach. Any carbon of its own can also become graphite, with no barrier, in a third such run, and in no other. In those three its own O, and its N except on a nitride, are crowded as its other fragments are. No other solid has a surface of its own, so the model can miss the growth of an oxide that ends a real window. The cycles ended sooner only where they repeated exactly, or were very slow to integrate. Any others are marked as still changing if their deposit varied by over 5% plus 0.005 atoms a nm² in the last 30, unless they swing. A swing's mean can depend on the time steps. Bare foreign adatoms that are under 1e-20 a site name no solid, unless the face also holds islands of them, or bare carbon chains.", "crowding": "A fragment's binding weakens as in DFT's layers of it, or of one with the same two or more atoms other than H, and steeply beyond the densest, which a small cell can make too sharp for a large ligand. Any other, and NH3, is raised by the layer's spreading pressure times its van der Waals footprint, and if it's volatile by at most its binding. Any attraction in DFT's layers is left out, unless single atoms gather into islands. A gas with a calculated vapour pressure counts as volatile above 1e-4 Pa, a sharp switch that can itself start or stop the growth. Only this cycle's own layers lend their curves, so another cycle on this face may crowd the same fragment differently. A molecule that may lie on top of the layer takes almost no room, so one that evaporates slowly can pile up past a layer. A metal complex's saddle is raised as its reactants are, and any other by the mean of its two sides. There are no hydrogen bonds between unlike species, so NH3 and H2O are hindered too much. In 5678 of our rev-vdW-DF2 calculations of a fragment or a saddle in a layer of another, made after this rule was chosen, the mean rise was 0.52 eV, and 0.80 eV by this rule, whose mean error was 0.50 eV (77% of the rises' mean size). 40% of those layers were of O, CO, Cl or F, and 75% on pure metals. A full layer can jam, since a step's products need their whole size in it, which can give a false lack of growth. Growth can be very sensitive to those sizes: making one residue 7% smaller cut one cycle's a hundredfold, and giving fragments that differ only in H their own sizes, in place of one, moved some onsets by over 200 K, in several functionals alike. The model also assumes that H crowds only H, that bare metal atoms crowd only each other, that a co-reactant's own O, N, halogen, Si, B, Al or Zn species crowd only each other (but for O beside a halide or oxide precursor), and that all the rest crowd each other. In DFT's layers those groups do crowd each other. The assumption stands in for a real layer's defects and for reactions on top of it, so the groups' amounts can add up to more than a real face holds. One further run has a single group. Where a layer was calculated in two cells, and its lone fragment binds more strongly in the wider one than in the narrower, that gain is left out, as is any smaller repulsion."}, "checks_against_measurements": ["This model missed our pass mark against published processes (70% of each outcome right, and temperatures within 50 K, better than guessing their median and 75% in order). So did an earlier version, whose cases guided its changes. It ran at its own doses, on flat faces, and is fitted to no case, but wasn't built blind to any. Growth counted, self-limited or not, at any temperature that the paper tried, unless one foreign solid stayed favoured. The figures are rev-vdW-DF2's. Its new cases are too few for a pass. Of 6 processes that grew the metal, it grew it in 3, but all of those are just old cases with one more dose. In 6 that grew an oxide or a nitride, it grew no metal, but nothing else either. For 7 precursors, its temperatures of decomposition were a mean 219 K from the published ones (42% of the absolute temperature; +162 K with its sign), or 120 K (23%; +40 K) if their carbon can become graphite, against 85 K for guessing their median. Many of the published ones are only upper bounds, and one is disputed. On the old cases, which are no test of the changes, it grew the metal in 19 of the 24 that did (RPBE in 4, and rev-vdW-DF2 in 2 if every adsorbate crowds every other), and wrongly in 3 of the 11 that didn't. It was off by 78 K (16%; +58 K) in 18 lowest reported temperatures of growth, against 47 K for guessing, and by 267 K (50%; +255 K) in 8 of decomposition, or 126 K (24%; +37 K) with graphite, against 86 K. Temperatures outside 50 to 650 °C count as those ends, and without graphite 9 of the 15 precursors didn't decompose below 650 °C. Most of the processes that grew the metal burn the ligands of Ru, Rh or Ir, and none confirms the model's growth from a chloride, or of a silicide or an aluminide.", "Against the tabulated enthalpies of 26 whole reactions of 12 precursors (halides, carbonyls and RuO₄), for each molecule of precursor, the mean absolute error was 1.57 eV (47% of the mean size) in rev-vdW-DF2, 1.59 (47%) in r²SCAN+rVV10, 1.94 (57%) in optB88-vdW and 1.76 (52%) in RPBE. Every one was too far uphill in every method, so the methods' spread doesn't show this error. VASP repeated three of them in all but RPBE, and was a further 0.05 to 0.36 eV uphill (2% to 13% of the error). In rev-vdW-DF2, 93 differences between them of over 0.3 eV (5.1 on average) were 15% off, and 95% had the right sign. So rev-vdW-DF2 missed our pass mark (0.5 eV and 15%). For 3 that burn two precursors' ligands, the mean absolute error was 5.53 eV (8.9% of the mean size) in rev-vdW-DF2, 4.46 (7.1%) in r²SCAN+rVV10, 5.67 (9.1%) in optB88-vdW and 4.88 (7.8%) in RPBE. So rev-vdW-DF2 missed our pass mark (the same).", "Against 15 barriers of small molecules on Ru, Rh, Ir and NiAl, derived from measurements (three are those of functionals that match molecular beams, one of them RPBE), the mean absolute error was 0.41 eV (46% of the mean size) in rev-vdW-DF2, 0.50 (55%) in r²SCAN+rVV10, 0.35 (39%) in optB88-vdW and 0.16 (18%) in RPBE. On average rev-vdW-DF2 put the 7 from the gas 0.56 eV (77%) too low, the 5 splittings on the surface 0.29 eV (31%) too low and the 3 recombinations 0.28 eV (22%) too high. In rev-vdW-DF2, 29 differences between them of over 0.2 eV (0.87 on average) were 58% off, and 86% had the right sign. So rev-vdW-DF2 missed our pass mark (0.2 eV and 25%, with differences under 50% off and 85% right in sign). RPBE met it. Trends between faces are barely tested. No measured case had a halogen, a precursor or a large ligand, or was on Mo or a silicide.", "Against 9 binding energies of H, O and small molecules on Ru, Rh and Ir, derived from measurements, the mean absolute error was 0.33 eV (29% of the mean size) in rev-vdW-DF2, 0.49 (43%) in r²SCAN+rVV10, 0.33 (29%) in optB88-vdW and 0.29 (25%) in RPBE. In rev-vdW-DF2, all of them were too strong. RPBE's error is mostly that of NH₃ and two alkanes, which it binds too weakly or not at all. In rev-vdW-DF2, 7 differences between them of over 0.2 eV (0.61 on average) were 25% off, and 100% had the right sign. So rev-vdW-DF2 missed our pass mark (0.2 eV and 25%, with differences under 50% off and 85% right in sign). Trends between faces are barely tested. No measured case had a halogen, a precursor or a large ligand, or was on Mo or a compound."], "this_network": {"fragments": 77, "steps": {"with a saddle": 108, "with no saddle on their lowest proposed path": 1, "with an estimated top": 2}, "layers": 12}, "how_steps_are_given": "Each functional's list is the reaction energy and the barrier (electronic, in eV), and log10 of the rate constant per second at 200, 300 and 400 °C. All are for the bare face, and count from reactants that lie apart, so crowding changes them. A rate is the constant times each reactant's coverage, and a landing's is for one site at its dose's pressure. The bonds and the prefactor are rev-vdW-DF2's, and the prefactor goes with the electronic barrier at 300 °C. The lists of fastest steps rank only scissions, chosen transfers and desorption, and not additions or most other reverse steps, which may be faster.", "cycle": {"simulation": "rev-vdW-DF2's at 325 °C", "outcome": "self-limited growth", "its last cycle's balance for each Ru atom, to two figures, without traces but with side reactions, which an endless supply of gas can make huge": "Ru(dmpd)2(g) + 380000 HCOOH(g) → Ru(s) + 0.87 Hdmpd(g) + 360000 CO2(g) + 16000 CO(g) + 360000 H2(g) + 16000 H2O(g)", "route": "One closed route along that cycle's net flows, for one unit of Ru. Others run beside it, so its net reaction needn't be the balance.", "net": {"reaction": "Ru(dmpd)2(g) + 14 HCOOH(g) → Ru(s) + 28 CO(g) + 25 H2(g)", "electronic energy, and free energy at 200, 300 and 400 °C with each gas at 1 bar, in eV": {"rev-vdW-DF2": [35.46, 3.93, -1.31, -6.59], "r²SCAN+rVV10": [38.8, 7.27, 2.03, -3.25], "optB88-vdW": [33.06, 1.52, -3.72, -8.99], "RPBE": [29.98, -1.56, -6.8, -12.07]}, "agreement": "The functionals disagree on the sign at 300 °C, where they differ by up to 8.83 eV, or 255% of its mean size.", "by_other_methods": {"about": "Enthalpy at 298 K, partly from measurement. The gases and the solid's free atoms are in each method, in Gaussians, with rev-vdW-DF2's vibrations. The atoms condense by their elements' measured enthalpies of sublimation (CRC Handbook, 2000), and a compound forms from its elements in rev-vdW-DF2. It has no spin–orbit coupling, whose lowering of a heavy atom would put deposition further downhill. No rate or simulation uses it. Against the tabulated enthalpies of 12 reductions of gaseous halides and oxides by H₂, the mean absolute error was 0.46 eV (20% of the mean size) in ωB97M-V, 0.55 (23%) in ωB97M(2) and 0.35 (15%) in CCSD(T). So ωB97M-V missed our pass mark (0.5 eV and 15%). On the 26 reactions by which the slabs' methods were checked, the mean absolute error was 0.72 eV (21% of the mean size) in ωB97M-V, 0.85 (25%) in ωB97M(2) and 0.32 (9.4%) in CCSD(T). On the 3 that burn ligands, the mean absolute error was 1.68 eV (2.7% of the mean size) in ωB97M-V, 1.68 (2.7%) in ωB97M(2) and 0.32 (2.1%) in CCSD(T) (on the 1 that gave a value). No scored case had Rh or Ir.", "enthalpy_at_25_°C_eV": {"CCSD(T)": 20.73, "ωB97M-V": 22.42, "ωB97M(2)": 22.22}}}, "doses": [{"dose": "Ru(dmpd)2", "sum": "Ru(dmpd)2(g) → Ru(s) + 11 H2(g) + 7 C2*", "steps": [{"step": "Ru(dmpd)2(g) → Ru(dmpd)2*", "rev-vdW-DF2": [-4.76, 0.0, 3.7, 3.6, 3.6], "r²SCAN+rVV10": [-5.45, 0.0, 3.7, 3.6, 3.6], "optB88-vdW": [-4.5, 0.0, 3.7, 3.6, 3.6], "RPBE": [-1.31, 0.0, 3.7, 3.6, 3.6]}, {"step": "Ru(dmpd)2* → Ru(dmpd)* + dmpd*", "note": "Its top is the highest of several saddles.", "rev-vdW-DF2": [-2.25, 0.26, 10.1, 10.5, 10.7], "r²SCAN+rVV10": [-2.39, 0.33, 9.4, 9.9, 10.2], "optB88-vdW": [-2.39, 0.22, 10.5, 10.8, 11.0], "RPBE": [-2.77, 0.17, 11.0, 11.2, 11.4], "bonds_at_the_saddle": "Ru–C 2.20 Å", "log10_prefactor": 12.7}, {"step": "Ru(dmpd)* → Ru* + dmpd*", "rev-vdW-DF2": [-0.26, 0.26, 9.8, 10.3, 10.6], "r²SCAN+rVV10": [-0.3, 0.26, 9.9, 10.3, 10.7], "optB88-vdW": [-0.23, 0.25, 9.9, 10.4, 10.7], "RPBE": [-0.23, 0.39, 8.5, 9.2, 9.7], "bonds_at_the_saddle": "Ru–C 2.69 Å", "log10_prefactor": 12.6}, {"step": "dmpd* → CH3C(CH)CHC(CH2)CH3* + H*", "times": "2", "rev-vdW-DF2": [0.35, 0.79, 6.3, 7.6, 8.5], "r²SCAN+rVV10": [0.31, 0.82, 6.0, 7.3, 8.3], "optB88-vdW": [0.52, 0.83, 5.9, 7.3, 8.2], "RPBE": [0.62, 0.77, 6.6, 7.8, 8.7], "bonds_at_the_saddle": "C–H 1.75 Å", "log10_prefactor": 14.5}, {"step": "CH3C(CH)CHC(CH2)CH3* → CH3C(CH)CHC(CH)CH3* + H*", "times": "2", "rev-vdW-DF2": [-0.36, 0.34, 9.5, 10.1, 10.5], "r²SCAN+rVV10": [-0.39, 0.37, 9.2, 9.8, 10.3], "optB88-vdW": [-0.4, 0.32, 9.7, 10.2, 10.6], "RPBE": [-0.4, 0.32, 9.8, 10.3, 10.7], "bonds_at_the_saddle": "C–H 1.59 Å", "log10_prefactor": 13.1}, {"step": "CH3C(CH)CHC(CH)CH3* → CH3C(C)CHC(CH)CH3* + H*", "times": "2", "rev-vdW-DF2": [-0.78, 0.25, 11.8, 12.1, 12.3], "r²SCAN+rVV10": [-0.95, 0.25, 11.8, 12.1, 12.3], "optB88-vdW": [-0.5, 0.37, 10.5, 11.0, 11.4], "RPBE": [-0.29, 0.34, 10.9, 11.3, 11.6], "bonds_at_the_saddle": "C–H 1.44 Å", "log10_prefactor": 14.3}, {"step": "CH3C(C)CHC(CH)CH3* → CH3C(CH)CHC(C)CH2* + H*", "times": "2", "rev-vdW-DF2": [-0.34, 0.08, 12.6, 12.7, 12.7], "r²SCAN+rVV10": [-0.32, 0.08, 12.6, 12.7, 12.7], "optB88-vdW": [-0.48, 0.12, 12.2, 12.3, 12.4], "RPBE": [-0.63, 0.12, 12.2, 12.3, 12.4], "bonds_at_the_saddle": "C–H 1.42 Å", "log10_prefactor": 13.4}, {"step": "CH3C(CH)CHC(C)CH2* → CH3C(C)CHC(C)CH2* + H*", "times": "2", "rev-vdW-DF2": [-0.95, 0.59, 8.1, 9.0, 9.7], "r²SCAN+rVV10": [-1.08, 0.63, 7.7, 8.7, 9.4], "optB88-vdW": [-0.85, 0.65, 7.5, 8.5, 9.2], "RPBE": [-0.65, 0.65, 7.5, 8.5, 9.2], "bonds_at_the_saddle": "C–H 1.66 Å", "log10_prefactor": 14.2}, {"step": "CH3C(C)CHC(C)CH2* → CH3C(C)CH* + CH2CC*", "times": "2", "rev-vdW-DF2": [0.24, 1.2, 1.1, 3.3, 4.9], "r²SCAN+rVV10": [0.21, 1.31, -0.1, 2.3, 4.0], "optB88-vdW": [0.19, 1.14, 1.6, 3.8, 5.3], "RPBE": [0.02, 1.06, 2.5, 4.5, 5.9], "bonds_at_the_saddle": "C–C 2.06 Å", "log10_prefactor": 13.8}, {"step": "CH3C(C)CH* → CH2C(C)CH* + H*", "times": "2", "rev-vdW-DF2": [0.26, 0.79, 5.4, 6.6, 7.5], "r²SCAN+rVV10": [0.2, 0.78, 5.5, 6.7, 7.6], "optB88-vdW": [0.32, 0.89, 4.4, 5.8, 6.8], "RPBE": [0.4, 0.94, 3.8, 5.3, 6.4], "bonds_at_the_saddle": "C–H 1.50 Å", "log10_prefactor": 13.6}, {"step": "CH2C(C)CH* → CH2C(C)C* + H*", "times": "2", "rev-vdW-DF2": [-0.11, 0.54, 9.0, 9.8, 10.3], "r²SCAN+rVV10": [-0.21, 0.5, 9.4, 10.1, 10.6], "optB88-vdW": [-0.01, 0.66, 7.7, 8.7, 9.4], "RPBE": [0.01, 0.69, 7.4, 8.5, 9.2], "bonds_at_the_saddle": "C–H 1.65 Å", "log10_prefactor": 14.5}, {"step": "CH2C(C)C* → CHC(C)C* + H*", "times": "2", "rev-vdW-DF2": [0.63, 1.08, 3.4, 5.1, 6.3], "r²SCAN+rVV10": [0.61, 1.11, 3.1, 4.9, 6.1], "optB88-vdW": [0.7, 1.19, 2.2, 4.2, 5.5], "RPBE": [0.7, 1.22, 2.0, 4.0, 5.3], "bonds_at_the_saddle": "C–H 1.72 Å", "log10_prefactor": 14.7}, {"step": "CHC(C)C* → CHCC* + C*", "times": "2", "rev-vdW-DF2": [-1.18, 0.61, 7.2, 8.3, 9.1], "r²SCAN+rVV10": [-1.29, 0.68, 6.5, 7.8, 8.6], "optB88-vdW": [-1.16, 0.69, 6.4, 7.6, 8.5], "RPBE": [-1.2, 0.67, 6.6, 7.8, 8.6], "bonds_at_the_saddle": "C–C 1.91 Å", "log10_prefactor": 13.7}, {"step": "CH2CC* → CHCC* + H*", "times": "2", "rev-vdW-DF2": [0.16, 0.85, 5.6, 7.0, 8.0], "r²SCAN+rVV10": [0.1, 0.86, 5.6, 7.0, 8.0], "optB88-vdW": [0.21, 0.94, 4.7, 6.3, 7.4], "RPBE": [0.24, 0.93, 4.9, 6.4, 7.5], "bonds_at_the_saddle": "C–H 1.56 Å", "log10_prefactor": 14.5}, {"step": "CHCC* → C2* + CH*", "times": "4", "rev-vdW-DF2": [-0.59, 1.07, 2.0, 3.9, 5.2], "r²SCAN+rVV10": [-0.72, 1.1, 1.6, 3.6, 5.0], "optB88-vdW": [-0.48, 1.13, 1.3, 3.3, 4.8], "RPBE": [-0.44, 1.18, 0.7, 2.9, 4.4], "bonds_at_the_saddle": "C–C 2.01 Å", "log10_prefactor": 13.3}, {"step": "CH* → C* + H*", "times": "4", "rev-vdW-DF2": [-0.01, 0.87, 5.1, 6.5, 7.5], "r²SCAN+rVV10": [-0.07, 0.88, 5.0, 6.5, 7.5], "optB88-vdW": [0.03, 0.93, 4.4, 6.0, 7.1], "RPBE": [0.01, 0.92, 4.6, 6.1, 7.2], "bonds_at_the_saddle": "C–H 1.57 Å", "log10_prefactor": 14.2}, {"step": "2 C* → C2*", "times": "3", "rev-vdW-DF2": [-0.15, 1.61, -4.4, -1.4, 0.7], "r²SCAN+rVV10": [-0.09, 1.7, -5.4, -2.3, 0.0], "optB88-vdW": [-0.25, 1.46, -2.9, -0.1, 1.8], "RPBE": [-0.17, 1.54, -3.7, -0.8, 1.2], "bonds_at_the_saddle": "C–C 2.25 Å", "log10_prefactor": 12.7}, {"step": "2 H* → H2*, with no saddle by assumption", "times": "11", "note": "Many starts of H2* fell apart as they relaxed on the learned potential PET-MAD, so the simulation lets it split and rejoin with no saddle, beside any path that has one. DFT didn't test that.", "reaction_energy_eV": {"rev-vdW-DF2": 0.68, "r²SCAN+rVV10": 0.75, "optB88-vdW": 0.67, "RPBE": 0.64}}, {"step": "H2* → H2(g)", "times": "11", "rev-vdW-DF2": [0.61, 0.61, 7.9, 9.0, 9.7], "r²SCAN+rVV10": [0.76, 0.76, 6.3, 7.6, 8.5], "optB88-vdW": [0.55, 0.55, 8.5, 9.5, 10.1], "RPBE": [0.41, 0.41, 10.0, 10.7, 11.1], "log10_prefactor": 14.3}, {"step": "Ru* → Ru(s)", "reaction_energy_eV": {"rev-vdW-DF2": -0.42, "r²SCAN+rVV10": -0.42, "optB88-vdW": -0.39, "RPBE": -0.36}}]}, {"dose": "HCOOH", "sum": "14 HCOOH(g) + 7 C2* → 28 CO(g) + 14 H2(g)", "steps": [{"step": "HCOOH(g) → HCOOH*", "times": "14", "rev-vdW-DF2": [-1.31, 0.0, 5.1, 5.0, 5.0], "r²SCAN+rVV10": [-1.6, 0.0, 5.1, 5.0, 5.0], "optB88-vdW": [-1.29, 0.0, 5.1, 5.0, 5.0], "RPBE": [-0.52, 0.0, 5.1, 5.0, 4.7]}, {"step": "HCOOH* → COOH* + H*", "times": "14", "rev-vdW-DF2": [-0.53, 0.19, 11.6, 11.9, 12.1], "r²SCAN+rVV10": [-0.54, 0.24, 11.1, 11.5, 11.7], "optB88-vdW": [-0.53, 0.19, 11.6, 11.9, 12.1], "RPBE": [-0.65, 0.16, 12.0, 12.2, 12.4], "bonds_at_the_saddle": "C–H 1.14 Å", "log10_prefactor": 13.6}, {"step": "COOH* → CO* + OH*", "times": "14", "rev-vdW-DF2": [-1.21, 0.39, 9.8, 10.5, 10.9], "r²SCAN+rVV10": [-1.35, 0.42, 9.5, 10.2, 10.7], "optB88-vdW": [-1.16, 0.35, 10.2, 10.8, 11.2], "RPBE": [-0.84, 0.37, 10.0, 10.6, 11.1], "bonds_at_the_saddle": "C–O 1.62 Å", "log10_prefactor": 13.9}, {"step": "OH* → H* + O*", "times": "14", "rev-vdW-DF2": [-0.39, 0.87, 5.5, 6.8, 7.7], "r²SCAN+rVV10": [-0.43, 0.95, 4.7, 6.1, 7.1], "optB88-vdW": [-0.38, 0.94, 4.7, 6.1, 7.2], "RPBE": [-0.34, 1.01, 4.0, 5.6, 6.7], "bonds_at_the_saddle": "O–H 1.42 Å", "log10_prefactor": 14.4}, {"step": "C2* + O* → CCO*", "times": "7", "rev-vdW-DF2": [0.94, 2.08, -9.1, -5.3, -2.5], "r²SCAN+rVV10": [1.05, 2.27, -11.1, -6.9, -3.9], "optB88-vdW": [0.93, 2.06, -9.0, -5.1, -2.4], "RPBE": [0.85, 2.01, -8.4, -4.7, -2.0], "bonds_at_the_saddle": "C–O 1.93 Å", "log10_prefactor": 13.0}, {"step": "CCO* → CO* + C*", "times": "7", "rev-vdW-DF2": [-0.47, 0.57, 8.2, 9.2, 9.9], "r²SCAN+rVV10": [-0.55, 0.64, 7.4, 8.6, 9.4], "optB88-vdW": [-0.4, 0.54, 8.5, 9.5, 10.2], "RPBE": [-0.33, 0.44, 9.6, 10.4, 10.9], "bonds_at_the_saddle": "C–C 1.89 Å", "log10_prefactor": 14.2}, {"step": "C* + O* → CO*", "times": "7", "rev-vdW-DF2": [0.33, 1.22, -0.2, 2.0, 3.6], "r²SCAN+rVV10": [0.4, 1.34, -1.5, 1.0, 2.7], "optB88-vdW": [0.28, 1.19, 0.2, 2.4, 3.9], "RPBE": [0.35, 1.28, -0.9, 1.5, 3.2], "bonds_at_the_saddle": "C–O 1.93 Å", "log10_prefactor": 12.8}, {"step": "CO* → CO(g)", "times": "28", "rev-vdW-DF2": [2.17, 2.17, -6.0, -2.1, 0.7], "r²SCAN+rVV10": [2.4, 2.4, -8.5, -4.1, -1.1], "optB88-vdW": [2.03, 2.03, -4.6, -0.9, 1.7], "RPBE": [1.42, 1.42, 2.0, 4.5, 6.3], "log10_prefactor": 17.0}, {"step": "2 H* → H2*, with no saddle by assumption", "times": "14", "values": "as above"}, {"step": "H2* → H2(g)", "times": "14", "values": "as above"}]}]}, "competing_reactions": {"fastest_steps_of_each_reactant_and_ligand": {"Ru(dmpd)2*": [{"step": "Ru(dmpd)2* → Ru(CH3C(CH)CHC(CH2)CH3)(dmpd)* + H*", "rev-vdW-DF2": [-1.43, 0.11, 12.8, 12.8, 12.8], "r²SCAN+rVV10": [-1.58, 0.15, 12.4, 12.5, 12.6], "optB88-vdW": [-1.47, 0.13, 12.5, 12.6, 12.7], "RPBE": [-1.51, 0.09, 13.0, 13.0, 13.0], "bonds_at_the_saddle": "C–H 1.39 Å", "log10_prefactor": 13.8}, {"step": "Ru(dmpd)2* → Ru(dmpd)* + dmpd*", "values": "as above"}, {"step": "Ru(dmpd)2* → Ru(CH3C(CH2)CHC(CH2)CH2)(dmpd)* + H*", "rev-vdW-DF2": [-1.42, 0.75, 5.8, 7.0, 7.8], "r²SCAN+rVV10": [-1.6, 0.79, 5.4, 6.6, 7.5], "optB88-vdW": [-1.44, 0.78, 5.5, 6.7, 7.6], "RPBE": [-1.55, 0.64, 7.0, 7.9, 8.6], "bonds_at_the_saddle": "C–H 1.44 Å", "log10_prefactor": 13.6}, {"step": "Ru(dmpd)2* → Ru(dmpd)2(g)", "rev-vdW-DF2": [4.76, 4.76, -34.1, -25.0, -18.6], "r²SCAN+rVV10": [5.45, 5.45, -41.4, -31.0, -23.8], "optB88-vdW": [4.5, 4.5, -31.3, -22.7, -16.7], "RPBE": [1.31, 1.31, 2.7, 5.4, 7.2], "log10_prefactor": 16.9}], "HCOOH*": [{"step": "HCOOH* → COOH* + H*", "values": "as above"}, {"step": "HCOOH* → HCOO* + H*", "rev-vdW-DF2": [-1.26, 0.47, 10.9, 11.5, 11.9], "r²SCAN+rVV10": [-1.32, 0.6, 9.5, 10.3, 10.9], "optB88-vdW": [-1.31, 0.44, 11.3, 11.8, 12.2], "RPBE": [-1.34, 0.38, 11.8, 12.3, 12.6], "bonds_at_the_saddle": "O–H 1.39 Å", "log10_prefactor": 15.6}, {"step": "HCOOH* → HCO* + OH*", "rev-vdW-DF2": [-1.05, 0.44, 9.0, 9.8, 10.3], "r²SCAN+rVV10": [-1.16, 0.48, 8.6, 9.4, 10.0], "optB88-vdW": [-0.97, 0.39, 9.5, 10.2, 10.7], "RPBE": [-0.74, 0.43, 9.1, 9.9, 10.4], "bonds_at_the_saddle": "C–O 1.95 Å", "log10_prefactor": 13.6}, {"step": "HCOOH* → HCOOH(g)", "rev-vdW-DF2": [1.31, 1.31, 3.7, 6.0, 7.6], "r²SCAN+rVV10": [1.6, 1.6, 0.6, 3.4, 5.4], "optB88-vdW": [1.29, 1.29, 3.9, 6.2, 7.7], "RPBE": [0.52, 0.52, 12.0, 12.9, 13.1], "log10_prefactor": 17.5}], "dmpd*": [{"step": "dmpd* → CH3C(CH)CHC(CH2)CH3* + H*", "values": "as above"}, {"step": "dmpd* → CH3C(CH2)CHC(CH2)CH2* + H*", "rev-vdW-DF2": [-0.07, 0.77, 6.0, 7.2, 8.1], "r²SCAN+rVV10": [-0.17, 0.78, 5.9, 7.1, 8.0], "optB88-vdW": [0.03, 0.84, 5.2, 6.5, 7.5], "RPBE": [0.08, 0.9, 4.6, 6.0, 7.1], "log10_prefactor": 13.9}]}, "the_precursor_alone": {"about": "One dose and purge of the precursor on the clean face at 400 °C, in rev-vdW-DF2's simulation.", "gases_given_off_less_taken_up_per_nm2": {"H2(g)": 14, "Ru(dmpd)2(g)": -1.4, "Hdmpd(g)": 0.16}, "left_on_each_nm2": {"C2*": 8.9}, "one_of_its_routes": "Ru(dmpd)2(g) → Ru(s) + 11 H2(g) + 7 C2*", "steps": [{"step": "Ru(dmpd)2(g) → Ru(dmpd)2*", "values": "as above"}, {"step": "Ru(dmpd)2* → Ru(CH3C(CH)CHC(CH2)CH3)(dmpd)* + H*", "values": "as above"}, {"step": "Ru(CH3C(CH)CHC(CH2)CH3)(dmpd)* → Ru(dmpd)* + CH3C(CH)CHC(CH2)CH3*", "rev-vdW-DF2": [-0.47, 1.1, 1.9, 4.0, 5.5], "r²SCAN+rVV10": [-0.51, 1.23, 0.6, 2.9, 4.5], "optB88-vdW": [-0.4, 1.08, 2.2, 4.2, 5.6], "RPBE": [-0.64, 0.8, 5.1, 6.6, 7.7], "bonds_at_the_saddle": "Ru–C 3.05 Å", "log10_prefactor": 13.7}, {"step": "Ru(dmpd)* → Ru* + dmpd*", "values": "as above"}, {"step": "dmpd* → CH3C(CH)CHC(CH2)CH3* + H*", "values": "as above"}, {"step": "CH3C(CH)CHC(CH2)CH3* → CH3C(CH)CHC(CH)CH3* + H*", "times": "2", "values": "as above"}, {"step": "CH3C(CH)CHC(CH)CH3* → CH3C(C)CHC(CH)CH3* + H*", "times": "2", "values": "as above"}, {"step": "CH3C(C)CHC(CH)CH3* → CH3C(CH)CHC(C)CH2* + H*", "times": "2", "values": "as above"}, {"step": "CH3C(CH)CHC(C)CH2* → CH3C(C)CHC(C)CH2* + H*", "times": "2", "values": "as above"}, {"step": "CH3C(C)CHC(C)CH2* → CH3C(C)CH* + CH2CC*", "times": "2", "values": "as above"}, {"step": "CH3C(C)CH* → CH2C(C)CH* + H*", "times": "2", "values": "as above"}, {"step": "CH2C(C)CH* → CH2C(C)C* + H*", "times": "2", "values": "as above"}, {"step": "CH2C(C)C* → CHC(C)C* + H*", "times": "2", "values": "as above"}, {"step": "CHC(C)C* → CHCC* + C*", "times": "2", "values": "as above"}, {"step": "CH2CC* → CHCC* + H*", "times": "2", "values": "as above"}, {"step": "CHCC* → C2* + CH*", "times": "4", "values": "as above"}, {"step": "CH* → C* + H*", "times": "4", "values": "as above"}, {"step": "2 C* → C2*", "times": "3", "values": "as above"}, {"step": "2 H* → H2*, with no saddle by assumption", "times": "11", "values": "as above"}, {"step": "H2* → H2(g)", "times": "11", "values": "as above"}, {"step": "Ru* → Ru(s)", "values": "as above"}]}, "by_thermodynamics": {"about": "Each reactant's most favourable overall reaction by itself or with the film, whatever its rate, among the calculated solids and this network's gases, by rev-vdW-DF2's free energy at 300 °C.", "Ru(dmpd)2": {"reaction": "Ru(dmpd)2(g) → Ru(s) + 17/2 C(s) + 11/2 CH4(g)", "electronic energy, and free energy at 200, 300 and 400 °C with each gas at 1 bar, in eV": {"rev-vdW-DF2": [-5.66, -8.75, -9.32, -9.88], "r²SCAN+rVV10": [-5.77, -8.85, -9.43, -9.98], "optB88-vdW": [-5.76, -8.85, -9.42, -9.97], "RPBE": [-5.35, -8.43, -9.01, -9.56]}, "agreement": "The functionals agree on the sign at 300 °C, where they differ by up to 0.42 eV, or 5% of its mean size."}, "HCOOH": {"reaction": "HCOOH(g) → 3/4 CO2(g) + 1/4 CH4(g) + 1/2 H2O(g)", "electronic energy, and free energy at 200, 300 and 400 °C with each gas at 1 bar, in eV": {"rev-vdW-DF2": [-0.48, -0.78, -0.84, -0.9], "r²SCAN+rVV10": [-0.51, -0.81, -0.87, -0.93], "optB88-vdW": [-0.5, -0.8, -0.86, -0.92], "RPBE": [-0.62, -0.92, -0.98, -1.04]}, "agreement": "The functionals agree on the sign at 300 °C, where they differ by up to 0.14 eV, or 16% of its mean size."}}, "decomposition_in_the_gas": {"method": "Single points in Gaussian bases in our DFT code, on PBE0-D3(BJ) structures, for the single steps that a search with the learned potential OrbMol-v2 found likeliest. Saddles have transition-state theory's rates, and bonds that break without one a ceiling, from rejoining at every collision. The rates are for 10 Pa of the vapour in 100 Pa of N2, and are forward ones alone, so less is lost where the products rejoin. Surfaces, chains and routes of several steps aren't counted, and can be far faster. Against 5 measured rates of silanes' and aluminium alkyls' eliminations at high pressure, the rates were off by a mean factor of 18.1 in ωB97M-V, 19.8 in PBE0-D3(BJ) and 86.0 in r²SCAN-D4. As free-energy barriers, in ωB97M-V, 8 differences between them of over 0.2 eV (0.68 on average) were 29% off, and 100% had the right sign. So ωB97M-V missed our pass mark (tenfold, with differences under 50% off and 85% right in sign). No transition metal's rate was checked, nor the slowing at low pressure. These rates aren't in the simulation.", "Ru(dmpd)2": {"fastest_at_400_°C": "Ru(dmpd)2 → Ru(CH3C(CH2)CHC(CH2)CH2) + Hdmpd", "log10 of a ceiling on the calculated channels' forward rate per second at 200, 300 and 400 °C": {"ωB97M-V": [-21.6, -14.0, -8.7], "PBE0-D3(BJ)": [-21.3, -13.8, -8.5], "r²SCAN-D4": [-21.9, -14.2, -8.9], "ωB97M(2)": [-26.0, -18.2, -12.5], "CCSD(T)": [-24.2, -16.2, -10.5]}}, "HCOOH": {"fastest_at_400_°C": "HCOOH → H2O + CO", "log10 of the calculated channels' forward rate per second at 200, 300 and 400 °C": {"ωB97M-V": [-18.4, -13.1, -9.4], "PBE0-D3(BJ)": [-18.0, -12.8, -9.1], "r²SCAN-D4": [-16.7, -11.7, -8.2], "ωB97M(2)": [-18.3, -13.0, -9.3], "CCSD(T)": [-18.4, -13.1, -9.3]}}}}, "simulated_growth": {"about": "Simulated every 25 °C. Growth is the metal's atoms a nm² in the last cycle, and counts from 0.15. It's unlimited, as in chemical vapour deposition, if it's over 30 or if a dose of the precursor by itself still deposits over a quarter as much after 200 to 1,900 s of it, on the shared steps, which lack any traps or routes that this cycle's add. That deposit may then still be changing, by tenfold or more. What one reactant deposits otherwise is named at about that share, and etching is a net loss of the metal. Such rates assume an endless supply of gas. Self-limited growth needn't be saturated, since the cycle may clear the residues that stop a reactant by itself. A window is where growth is self-limited, the metal's share of the deposit is within 9 at.% of the film's, the precursor doesn't go on depositing with its residues, and no foreign solid is named. One is named only if it's favoured at the end of every dose (in unlimited growth, of the precursor's), among the elements and the incomplete set of compounds, nearly all binary, that were calculated. The face also has to hold over one atom a nm² of each of its foreign elements, even if only in whole ligands, so a solid may be favoured within a window too. Of several, the one that gains most for each of its atoms is named, though another may be more stable. Wherever growth passed those tests as self-limited, up to five cycles were also run with the precursor's dose 100 times as long, and likewise with that of any co-reactant with Al or Zn. The precursor's part of a deposit is its metal, and that co-reactant's is all the rest. Unless that part was then under 4.5 atoms a nm², or under 7.5 times the usual growth, whole runs followed with the dose 10 and 100 times as long, and one that swings gives its mean. A rise from one length to the next is steep if each usual dose's length adds over 0.15 atoms a nm², and over a quarter of the usual growth. Growth doesn't count as self-limited where that part passes 45 atoms a nm² (80 for the precursor on a metal, with a co-reactant of Si or B, or with one of Al or Zn where the precursor alone deposits under 0.15) with or after a steep rise, even if it then levels off. Where the hundredfold dose gave under 45, but over 13.5 and over 22.5 times the usual growth, a dose 1,000 times as long was run too, which counts only if its own rise is steep. All those runs start from the clean face, which a longer dose can poison sooner, so a rise can be missed. The amounts are given up to 400 °C, and not for the further runs. All four functionals put every checked deposition from a halide, a carbonyl or RuO4 too far uphill, by about half of its enthalpy's mean size, so a lack of growth, or etching, may be false even where they agree.", "doubt": "In the model all sites are alike, and each fragment and top has the best place that was found, so on this face every site can act as the step's edge, and the terraces have no paths of their own. As the precursor lands, a ligand already lets go of much of its hold on the metal, so its binding includes that, and its first barriers aren't those of the whole molecule. Whether a search finds such a form is partly chance, and can make similar precursors' binding differ by over 2 eV. The precursor's carbon has no sink in the model's main runs, so any that stays shuts the face, and limits the growth by assumption. A lack of deposition by the precursor alone, or a window's upper end, is therefore no sign that it's stable. In the other limit, if its carbon can also become graphite with no barrier, which may be too easy, the precursor alone first goes on depositing at 175 °C in rev-vdW-DF2. Only bare C atoms and chains become graphite, so any other fragments can jam the face, and delay that by over 100 K. At 375 °C in RPBE, where no growth is given, Ru starts to deposit within 200 more cycles, though perhaps not as the pure film. A functional was run so long at one temperature at most, so growth may start late at others too.", "rev-vdW-DF2": {"outcomes": {"50 to 175 °C": "no growth of Ru, with solid C favoured", "200 °C": "no growth of Ru", "225 to 650 °C": "self-limited growth"}, "°C": [100, 150, 200, 250, 300, 350, 400], "Ru in a cycle": [0, 0, 0.085, 2.8, 3.1, 2.0, 1.5], "Ru from the precursor alone, with no sink for its carbon": [0.0058, 0, 0, 0, 0, 0, 0], "Ru from the precursor alone, if its residues can form solids, and its carbon graphite, with no barrier": [0.0087, 0, 6.5, 6.1, 17, 140, 960], "earlier_cycles_that_did_grow_where_the_last_doesn't,_if_ten_or_more": {"100 °C": 12}, "C left in broken ligands by its first dose": [10, 17, 17, 17, 18, 18, 18], "at_200_°C_where_the_cycles_give_no_growth": {"left_on_each_nm2": {"O*": 9.1, "C2*": 6.8, "CHCC*": 0.75, "CH2C(C)CCCH*": 0.15}, "most_limiting_step": "C2* + O* → CCO*, in the dose and purge of HCOOH. Its barrier on the bare face is 2.08 eV. Made ten times faster both ways, it raises the growth a few cycles later from 0.085 to 0.75, the most of 39 tried that pile up no residue. Over the last 20 of 200 more cycles the mean growth is 0.75 with that haste, and 0.085 without."}}, "r²SCAN+rVV10": {"outcomes": {"50 to 200 °C": "no growth of Ru, with solid C favoured", "225 to 250 °C": "no growth of Ru", "275 to 650 °C": "self-limited growth"}, "°C": [100, 150, 200, 250, 300, 350, 400], "Ru in a cycle": [0.026, 0, 0.0059, 0.05, 1.7, 3.1, 2.3], "Ru from the precursor alone, with no sink for its carbon": [0.016, 0, 0, 0, 0, 0, 0], "Ru from the precursor alone, if its residues can form solids, and its carbon graphite, with no barrier": [0.012, 0, 0.099, 5.6, 7.2, 28, 200], "still_changing_in_the_last_cycle": "125 °C", "earlier_cycles_that_did_grow_where_the_last_doesn't,_if_ten_or_more": {"125 °C": 27}, "C left in broken ligands by its first dose": [8.2, 12, 18, 18, 18, 18, 18], "at_250_°C_where_the_cycles_give_no_growth": {"left_on_each_nm2": {"C2*": 8.4, "O*": 8.3, "H*": 0.48, "CHCC*": 0.11}, "most_limiting_step": "C2* + O* → CCO*, in the dose and purge of HCOOH. Its barrier on the bare face is 2.27 eV. Made ten times faster both ways, it raises the growth a few cycles later from 0.05 to 0.7, the most of 39 tried that pile up no residue. Over the last 20 of 200 more cycles the mean growth is 0.7 with that haste, and 0.05 without."}}, "optB88-vdW": {"outcomes": {"50 to 75 °C": "no growth of Ru, with solid C favoured", "100 to 125 °C": "no growth of Ru", "150 to 175 °C": "no growth of Ru, with solid C favoured", "200 to 650 °C": "self-limited growth"}, "°C": [100, 150, 200, 250, 300, 350, 400], "Ru in a cycle": [0, 0, 0.31, 4.2, 3.0, 2.1, 1.9], "Ru from the precursor alone, with no sink for its carbon": [0, 0, 0, 0, 0, 0, 0], "Ru from the precursor alone, if its residues can form solids, and its carbon graphite, with no barrier": [0, 0.014, 6.3, 4.8, 8.6, 65, 480], "still_changing_in_the_last_cycle": "75 °C", "earlier_cycles_that_did_grow_where_the_last_doesn't,_if_ten_or_more": {"75 °C": 73}, "C left in broken ligands by its first dose": [17, 18, 18, 18, 18, 18, 18], "at_175_°C_where_the_cycles_give_no_growth": {"left_on_each_nm2": {"CHCC*": 3.7, "C2*": 2.2, "CH2C(C)CCCH*": 0.38}}}, "RPBE": {"outcomes": {"50 to 375 °C": "no growth of Ru, with solid C favoured", "400 to 650 °C": "self-limited growth"}, "°C": [100, 150, 200, 250, 300, 350, 400], "Ru in a cycle": [0, 0, 0, 0, 0, 0, 1.5], "Ru from the precursor alone, with no sink for its carbon": [0, 0, 0, 0, 0, 0, 0], "Ru from the precursor alone, if its residues can form solids, and its carbon graphite, with no barrier": [0, 0, 0.61, 1.7, 8.5, 390, 1000], "C left in broken ligands by its first dose": [18, 18, 17, 17, 17, 16, 13], "at_375_°C_where_the_cycles_give_no_growth": {"left_on_each_nm2": {"C2*": 6.4, "Ru*": 0.057}, "Ru in a cycle, as the mean of the last 20 of 200 more": 1.5}}, "rev-vdW-DF2, if every adsorbate crowds every other": {"50 to 225 °C": "no growth of Ru, with solid C favoured", "250 to 350 °C": "no growth of Ru", "375 to 450 °C": "self-limited growth", "475 to 650 °C": "no growth of Ru"}}, "one_simulated_cycle": {"about": "Cycle 4 of rev-vdW-DF2's simulation at 325 °C, on each nm². Only the largest amounts are given.", "doses": [{"dose": "Ru(dmpd)2", "gases_given_off_less_taken_up": {"H2(g)": 14, "CO(g)": 2.9, "Ru(dmpd)2(g)": -2.5, "Hdmpd(g)": 2.1}, "left_after_its_purge": {"C2*": 8.8}}, {"dose": "HCOOH", "gases_given_off_less_taken_up": {"HCOOH(g)": -940000, "H2(g)": 900000, "CO2(g)": 900000, "CO(g)": 40000, "H2O(g)": 40000}, "left_after_its_purge": {"O*": 2.9, "C*": 0.82, "C2*": 0.12}}]}, "simulated_window_up_to_400_°C": {"rev-vdW-DF2": "225 to 400 °C", "r²SCAN+rVV10": "275 to 400 °C", "optB88-vdW": "200 to 400 °C", "RPBE": "400 °C", "agreement": "All have one, and share 400 °C.", "rev-vdW-DF2, if every adsorbate crowds every other": "375 to 400 °C", "what the precursor's own deposition leaves of each window if its carbon can also become graphite with no barrier": {"rev-vdW-DF2": "none", "r²SCAN+rVV10": "none", "optB88-vdW": "none", "RPBE": "none"}, "caveat": "Within rev-vdW-DF2's window, a long dose of the precursor by itself favours solid C. It might go on decomposing on that solid, which the model can't show, so a real window may end far lower.", "solids_within_a_cycle": "At 325 °C rev-vdW-DF2 favours solid C after Ru(dmpd)2, by 0.57 eV an atom. The model keeps such atoms on top, for another dose to remove, so a real film may be less pure, or that solid."}}